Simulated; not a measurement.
{"formula": "K5AuO2Se", "space_group": "P4/mmm", "property": "spin–orbit splittings at the band edges", "method": {"name": "r²SCAN with spin–orbit coupling", "program": "dft", "known_error": "In our tests on 11 semiconductors with no atom heavier than tellurium, r²SCAN's split-off energies were typically 5% under the measured ones (in Carrier and Wei, arXiv:cond-mat/0403409), while its gaps are usually too narrow, and its spin splittings have had only one test against measurement (Sakano et al., arXiv:1205.3005)."}, "notes": ["The bands, and so the gap, were made self-consistent with spin–orbit coupling, with no atom moved.", "The crystal has an inversion, which with time reversal keeps every level twofold, so no band's spins are split.", "The remaining notes are on the crystal's structure and ground state.", "In our tests on compounds of Rh, Ir, Pd, Pt or Au with oxygen or a halogen, the gap in r²SCAN+rVV10 was typically 30 to 50% narrower than HSE06's, which may itself be too wide.", "With spin–orbit coupling a gap in r²SCAN+rVV10 is usually too narrow, so it needn't be nearer the real one than the gap without."], "values": {"r²SCAN_gap_without_the_coupling_eV": 1.65, "r²SCAN_gap_with_the_coupling_eV": 1.51, "valence_top_at": "Z", "conduction_bottom_at": "X", "valence_spin_splitting_meV": 0, "valence_spin_splitting_coefficient_α_eV_Å": 0, "conduction_spin_splitting_meV": 0, "conduction_spin_splitting_coefficient_α_eV_Å": 0}, "structure": {"cell": {"a": 5.237, "c": 9.073}, "sites": [["K", "1a", 0, 0, 0], ["K", "4i", 0, 0.5, 0.2501], ["Au", "1b", 0, 0, 0.5], ["O", "2g", 0, 0, 0.28], ["Se", "1c", 0.5, 0.5, 0]], "relaxed_in": "r²SCAN+rVV10", "starting_structure": "a calculated one from the Open Quantum Materials Database"}, "ground_state": {"method": "r²SCAN+rVV10", "program": "dft", "energy_above_hull_meV_per_atom": 0, "magnetic_order": "none"}, "notes_on_the_results": {"notes": ["Without the coupling, neither edge is a threefold level that lies clear of the other bands, so no split-off energy is given."]}, "run_times": {"this_property": ["r²SCAN single point, 2 runs (9 atoms): 7 s (36 k-points) and 12 s (150 k-points) on 4 vCPUs (Intel Xeon).", "r²SCAN single point with band energies, 2 runs (9 atoms, 36 k-points): 9 s (bands at 19 k-points) and 28 s (bands at 45 k-points) on 4 vCPUs (Intel Xeon).", "r²SCAN+SOC single point with band energies (9 atoms, 36 k-points, with a search for the band edges over many further k-points): 13 s on 16 vCPUs (Intel Xeon).", "Together these used 7.2 vCPU-minutes."]}}